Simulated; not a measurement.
{"material": "amorphous SiO₂/largely crystalline HfO₂ with an oxide layer of 75% Sr and 25% Eu", "family": "dipole layers between amorphous silica and largely crystalline hafnia", "design": {"dopant": "Eu", "codopant": "Sr", "share": 75}, "added_cations_1e14_per_cm2": {"Eu": 1.81, "Sr": 5.44}, "method": "Learned potentials made this structure. NEP89 quenched the two films, and PET-MAD relaxed them, and then, with every mass set to 25 u, melted the middle of the stack at 5000 K, held it at 3200 K for 4.5 ps, cooled it to 1400 K in 9 ps and then to 100 K, and relaxed it. r²SCAN in VASP at 420 eV (PAW, Γ point, dipole correction) then relaxed it for up to 12 steps, towards 0.12 eV/Å. Atoms tagged 0 stayed where the potentials put them, and those tagged 2 moved as one body. A threshold shift is the vacuum step of a blank, which is the same stack with a layer of HfO₂, less this stack's. The learned potential is poor for open 4f shells, so it melted Y in place of Eu, and only the DFT relaxation tells the two apart. There Eu is trivalent, with its 4f electrons held in the core, so their levels are left out of the gap. Our DFT code has no PAW file of Eu, Gd or Yb with 4f in the core, so VASP calculated these cells. The undoped ones are our DFT code's.", "check_against_measurements": "This method missed its check: for six elements, differences between mean shifts were 0.32 V off, where 0.25 was allowed and predicting no change gives 0.44. That supports a large change's direction, and not its size. The other quantities are unchecked. No measured shift was compared for Eu. Measured with Sr alone, in other stacks: the most negative of five caps of unknown dose (Kirsch et al., Applied Physics Letters, 2008), whose shifts were 0.25 to 0.6 V in size (Sivasubramani et al., VLSI Symposium 2007).", "limits": "There is no silicon channel, gate metal or fixed charge, and the layer was put at the interface by hand. The potentials have no explicit long-range electrostatics. PET-MAD's energies favour large dipoles more than r²SCAN's do, so it probably exaggerates differences between layers. The slab's free faces can set its gap. The melt's height is fixed by an assumed volume for each oxide, which the added thickness mostly repeats.", "note": "This is one small glass. Its step scatters from glass to glass by 0.6 to 1.2 V, depending on the layer, so only the mean of many is a prediction. A state's shares are of its weight inside VASP's PAW spheres, and another division would give other shares.", "zero_of_the_shifts": "The blank only adds HfO₂ to HfO₂, which should shift nothing, yet its vacuum step lies 0.26 ± 0.05 V from that of the stack with no layer, for an unknown cause. So the zero of these shifts is unsure by about that much, and those from the blank were mostly more negative than the measured ones.", "threshold_shift_of_all_cells_V": {"mean": -1.008, "standard_error": 0.083, "cells": 128, "mean_from_the_stack_with_no_layer": -0.743}, "r2SCAN": {"vacuum_step_hafnia_less_silica_eV": -2.358, "slab_gap_eV": 3.086, "highest_filled_state_shares": {"Si": 0.0, "O": 0.99, "Hf": 0.0, "Sr": 0.01, "Eu": 0.0}, "lowest_empty_state_shares": {"Si": 0.0, "O": 0.15, "Hf": 0.85, "Sr": 0.0, "Eu": 0.0}, "threshold_shift_V": 1.111, "largest_force_left_eV_per_angstrom": 0.215, "dopants": {"Eu": {"effective_coordination_number": 5.34, "oxygen_bond_angstrom": 2.325, "share_of_its_oxygens_on_Si": 0.38, "share_of_its_oxygens_on_Hf": 0.62}, "Sr": {"effective_coordination_number": 4.88, "oxygen_bond_angstrom": 2.51, "share_of_its_oxygens_on_Si": 0.6, "share_of_its_oxygens_on_Hf": 0.4}}, "Si_O_Si_bridges": 43, "oxygens_on_one_Si": 10, "O_O_bonds": 0}, "structure_from_the_learned_potentials": {"cell_angstrom": [10.5, 10.5, 29.0], "elements": "Si O O O O O O Si O Si O O Si O Si Si O O O O O O O Si O Si Si Si O Si O O Si O Si O O O Si Si O O O O O O Si Si O O O O O O Si Si O O O O O Si Si O O O O Si O Si O Si Hf O O Hf O O Hf Hf Hf O O Hf O O Hf O O O O O O Hf Hf O O Hf O O O O O O O O Hf O O Hf O O Hf Hf O O Hf O O O O O O Hf O Hf O O O Hf O O O Hf Hf Hf Hf O O O O O Hf Hf O O Sr Eu O O Sr O O O O Sr Sr Sr O Eu Sr", "tags": "11101010101011101001100101010110001111101001011000011100110100110100000121111222111222112121221211121112111222122122121122212111121221212121222211111111111111111", "positions_angstrom": [[2.948, 3.096, 15.406], [1.919, 7.686, 11.823], [4.127, 4.395, 11.63], [4.388, 4.452, 6.097], [3.874, 8.624, 10.096], [7.135, 4.186, 6.03], [4.688, 0.809, 11.785], [8.097, 5.47, 6.405], [3.294, 3.992, 14.022], [2.338, 1.19, 5.841], [6.316, 1.405, 9.828], [5.652, 2.505, 7.474], [5.237, 7.832, 9.716], [7.689, 6.386, 10.03], [7.063, 3.916, 13.036], [0.326, 8.301, 8.466], [6.662, 8.93, 13.535], [5.387, 7.601, 8.074], [7.51, 8.94, 7.008], [8.536, 8.208, 11.818], [6.563, 5.228, 12.199], [2.685, 3.723, 7.809], [7.8, 0.941, 7.598], [2.843, 3.926, 12.458], [9.202, 10.196, 5.452], [6.232, 1.288, 11.42], [0.176, 9.542, 5.784], [0.873, 6.46, 12.307], [9.549, 5.746, 5.704], [3.214, 1.204, 11.141], [7.814, 3.751, 10.046], [5.148, 8.707, 5.813], [6.307, 1.23, 8.246], [0.181, 9.492, 7.398], [2.413, 8.797, 10.713], [6.451, 2.537, 12.41], [9.497, 8.169, 9.374], [5.034, 6.391, 10.394], [7.407, 4.978, 9.16], [5.132, 10.328, 6.069], [6.365, 4.17, 14.503], [1.743, 5.409, 5.869], [5.978, 4.854, 8.311], [1.575, 4.938, 12.173], [0.517, 6.892, 7.676], [3.404, 1.674, 9.612], [5.049, 5.731, 11.855], [0.481, 6.482, 6.102], [0.49, 7.967, 5.316], [2.345, 2.781, 5.384], [3.814, 0.568, 5.524], [6.283, 8.678, 10.675], [1.485, 8.737, 9.443], [2.498, 2.376, 12.061], [2.765, 4.144, 6.239], [6.256, 7.944, 6.744], [8.664, 3.769, 13.216], [4.479, 6.636, 13.067], [8.501, 5.274, 7.98], [2.404, 10.281, 11.427], [6.557, 0.323, 5.406], [7.849, 10.387, 6.337], [7.178, 9.084, 12.0], [10.181, 6.302, 11.143], [1.267, 0.123, 5.212], [1.013, 2.603, 9.483], [5.297, 0.058, 7.695], [2.272, 2.344, 8.554], [1.971, 1.234, 7.425], [5.749, 4.013, 6.92], [7.004, 6.656, 6.125], [8.939, 7.243, 10.564], [10.024, 2.131, 23.353], [4.352, 8.652, 18.542], [7.29, 3.867, 20.113], [0.505, 5.639, 19.632], [9.881, 7.34, 19.888], [3.626, 3.88, 23.78], [2.183, 7.378, 22.258], [4.774, 5.628, 23.346], [3.178, 4.073, 18.422], [9.832, 1.729, 18.312], [1.694, 8.881, 17.886], [10.022, 5.63, 23.362], [6.024, 5.629, 21.761], [6.066, 0.378, 23.727], [0.875, 2.187, 19.558], [10.042, 3.844, 19.681], [8.874, 7.381, 23.788], [6.328, 7.054, 15.616], [8.877, 0.387, 23.788], [1.54, 0.332, 20.115], [8.875, 3.879, 23.783], [4.772, 9.126, 23.352], [0.723, 8.996, 19.648], [0.773, 9.124, 21.776], [4.858, 0.588, 19.126], [8.588, 3.918, 18.22], [9.679, 5.728, 17.988], [0.817, 3.882, 23.726], [6.941, 7.4, 19.998], [1.39, 2.922, 15.474], [8.174, 0.304, 16.031], [3.301, 9.127, 21.964], [7.243, 5.572, 18.095], [9.542, 9.409, 18.616], [3.023, 7.296, 18.012], [8.553, 2.131, 21.964], [0.817, 0.38, 23.726], [7.439, 7.38, 22.255], [2.287, 9.904, 15.251], [3.625, 7.378, 23.779], [10.024, 9.13, 23.363], [6.016, 5.483, 19.641], [8.552, 9.132, 21.977], [3.298, 5.629, 21.963], [8.359, 0.412, 18.023], [0.78, 2.129, 21.771], [4.803, 3.648, 19.537], [7.322, 0.376, 20.061], [0.772, 5.633, 21.775], [3.304, 2.127, 21.97], [6.066, 3.885, 23.727], [6.007, 2.068, 19.689], [3.626, 0.376, 23.783], [5.847, 9.313, 19.557], [7.12, 2.186, 18.024], [2.0, 3.941, 20.155], [1.821, 5.568, 18.103], [7.44, 0.381, 22.26], [1.976, 7.354, 20.083], [8.551, 5.632, 21.974], [6.065, 7.375, 23.722], [8.504, 7.419, 18.327], [7.437, 3.882, 22.255], [6.947, 8.9, 15.671], [4.772, 2.128, 23.359], [7.051, 9.127, 17.935], [6.026, 2.135, 21.776], [4.372, 5.9, 18.643], [0.816, 7.381, 23.736], [6.027, 9.124, 21.77], [2.188, 3.878, 22.254], [2.189, 0.377, 22.256], [8.694, 3.62, 16.314], [8.795, 7.876, 16.365], [9.846, 2.144, 14.965], [3.344, 0.069, 16.919], [7.366, 0.206, 11.858], [3.72, 4.147, 16.458], [4.003, 9.221, 13.765], [3.203, 7.159, 16.065], [3.873, 1.789, 15.562], [0.287, 6.711, 13.752], [5.283, 9.964, 15.853], [8.527, 5.703, 15.1], [0.787, 8.183, 15.614], [6.259, 2.012, 15.66], [2.335, 2.241, 18.182], [4.691, 5.785, 15.115], [10.0, 3.638, 10.823]]}, "structure_after_r2SCAN": {"cell_angstrom": [10.5, 10.5, 29.0], "elements": "Si O O O O O O Si O Si O O Si O Si Si O O O O O O O Si O Si Si Si O Si O O Si O Si O O O Si Si O O O O O O Si Si O O O O O O Si Si O O O O O Si Si O O O O Si O Si O Si Hf O O Hf O O Hf Hf Hf O O Hf O O Hf O O O O O O Hf Hf O O Hf O O O O O O O O Hf O O Hf O O Hf Hf O O Hf O O O O O O Hf O Hf O O O Hf O O O Hf Hf Hf Hf O O O O O Hf Hf O O Sr Eu O O Sr O O O O Sr Sr Sr O Eu Sr", "tags": "11101010101011101001100101010110001111101001011000011100110100110100000121111222111222112121221211121112111222122122121122212111121221212121222211111111111111111", "positions_angstrom": [[2.958, 2.803, 15.13], [1.875, 7.592, 11.818], [4.093, 4.248, 11.406], [4.388, 4.452, 6.097], [3.903, 8.535, 10.215], [7.135, 4.186, 6.03], [4.642, 0.643, 11.721], [8.097, 5.47, 6.405], [3.327, 3.799, 13.831], [2.338, 1.19, 5.841], [6.324, 1.327, 9.829], [5.652, 2.505, 7.474], [5.239, 7.772, 9.697], [7.71, 6.316, 10.045], [7.058, 3.747, 12.942], [0.326, 8.301, 8.466], [6.579, 8.7, 13.416], [5.387, 7.601, 8.074], [7.51, 8.94, 7.008], [8.57, 8.135, 11.795], [6.513, 5.045, 12.126], [2.685, 3.723, 7.809], [7.8, 0.941, 7.598], [2.833, 3.79, 12.28], [9.202, 10.196, 5.452], [6.182, 1.14, 11.397], [0.176, 9.542, 5.784], [0.868, 6.311, 12.218], [9.549, 5.746, 5.704], [3.177, 1.075, 11.071], [7.774, 3.661, 9.977], [5.148, 8.707, 5.813], [6.307, 1.23, 8.246], [0.181, 9.492, 7.398], [2.397, 8.691, 10.707], [6.366, 2.37, 12.41], [9.504, 8.176, 9.378], [5.074, 6.311, 10.325], [7.405, 4.937, 9.147], [5.132, 10.328, 6.069], [6.431, 3.976, 14.437], [1.743, 5.409, 5.869], [5.978, 4.854, 8.311], [1.581, 4.818, 12.033], [0.517, 6.892, 7.676], [3.404, 1.605, 9.567], [5.018, 5.566, 11.736], [0.481, 6.482, 6.102], [0.49, 7.967, 5.316], [2.345, 2.781, 5.384], [3.814, 0.568, 5.524], [6.34, 8.612, 10.574], [1.553, 8.635, 9.388], [2.45, 2.238, 11.971], [2.765, 4.144, 6.239], [6.256, 7.944, 6.744], [8.662, 3.567, 13.046], [4.403, 6.424, 12.958], [8.501, 5.274, 7.98], [2.328, 10.185, 11.38], [6.557, 0.323, 5.406], [7.849, 10.387, 6.337], [7.173, 8.956, 11.937], [10.206, 6.216, 11.032], [1.267, 0.123, 5.212], [1.027, 2.59, 9.488], [5.297, 0.058, 7.695], [2.272, 2.344, 8.554], [1.971, 1.234, 7.425], [5.749, 4.013, 6.92], [7.004, 6.656, 6.125], [8.966, 7.185, 10.525], [9.939, 1.753, 23.062], [4.263, 8.27, 18.437], [7.23, 3.499, 19.849], [0.439, 5.27, 19.344], [9.827, 6.964, 19.62], [3.541, 3.502, 23.489], [2.099, 7.001, 21.967], [4.69, 5.25, 23.055], [3.125, 3.744, 18.177], [9.811, 1.304, 18.084], [1.618, 8.538, 17.676], [9.937, 5.253, 23.071], [5.939, 5.251, 21.47], [5.981, 0.0, 23.436], [0.842, 1.809, 19.281], [10.008, 3.463, 19.376], [8.789, 7.004, 23.498], [6.375, 6.791, 15.504], [8.793, 0.009, 23.497], [1.498, -0.039, 19.844], [8.79, 3.501, 23.492], [4.688, 8.748, 23.061], [0.641, 8.634, 19.394], [0.689, 8.746, 21.486], [4.83, 0.236, 18.864], [8.535, 3.544, 17.962], [9.602, 5.374, 17.733], [0.732, 3.504, 23.435], [6.885, 7.022, 19.729], [1.393, 2.689, 15.199], [8.157, -0.053, 15.813], [3.217, 8.749, 21.673], [7.182, 5.169, 17.818], [9.449, 9.057, 18.434], [2.949, 6.966, 17.801], [8.468, 1.754, 21.673], [0.733, 0.003, 23.436], [7.354, 7.003, 21.964], [2.121, 9.748, 15.064], [3.541, 7.001, 23.488], [9.94, 8.752, 23.073], [5.959, 5.114, 19.346], [8.467, 8.755, 21.686], [3.213, 5.251, 21.672], [8.301, 0.062, 17.795], [0.696, 1.752, 21.48], [4.76, 3.295, 19.25], [7.26, 0.037, 19.812], [0.687, 5.256, 21.484], [3.22, 1.75, 21.679], [5.982, 3.508, 23.436], [5.959, 1.719, 19.412], [3.542, -0.001, 23.492], [5.799, 8.959, 19.313], [7.086, 1.827, 17.762], [1.938, 3.575, 19.881], [1.767, 5.226, 17.84], [7.355, 0.004, 21.969], [1.892, 6.978, 19.825], [8.466, 5.254, 21.683], [5.981, 6.997, 23.432], [8.445, 7.077, 18.091], [7.352, 3.504, 21.964], [6.908, 8.636, 15.496], [4.688, 1.751, 23.068], [6.992, 8.801, 17.713], [5.942, 1.757, 21.485], [4.325, 5.541, 18.334], [0.731, 7.003, 23.445], [5.942, 8.747, 21.479], [2.103, 3.501, 21.963], [2.104, -0.0, 21.965], [8.738, 3.195, 16.096], [8.782, 7.594, 16.196], [9.916, 1.727, 14.711], [3.262, -0.174, 16.773], [7.328, 0.084, 11.876], [3.71, 3.777, 16.262], [3.904, 8.978, 13.649], [3.146, 6.97, 15.866], [3.865, 1.48, 15.23], [0.215, 6.441, 13.652], [5.233, 9.668, 15.696], [8.609, 5.382, 14.999], [0.697, 7.969, 15.434], [6.26, 1.692, 15.339], [2.305, 1.888, 17.926], [4.697, 5.54, 15.021], [9.942, 3.54, 10.788]]}, "run_times": ["melt and quench of 2 cells with the learned potential PET-MAD, 64 runs (161 atoms): 1,931 to 5,747 s each on 4 vCPUs (AMD EPYC, Intel Xeon).", "r²SCAN relaxation in VASP, 128 runs (161 atoms): 1,063 to 5,224 s each on 16 vCPUs (AMD EPYC, Intel Xeon).", "HSE06 single point in VASP, 4 runs (161 atoms): 1,303 to 2,457 s each on 16 vCPUs (AMD EPYC, Intel Xeon)."]}